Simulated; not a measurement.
{"formula": "C9H16ClNO5", "space_group": "P-1", "property": "electric field gradients and quadrupole couplings", "method": {"name": "r²SCAN+rVV10", "program": "dft", "known_error": "In our tests on 74 crystals, 83 quadrupole couplings of various elements lay typically 10% from the measured ones, and within 25% four times in five, though small ones can be far off."}, "notes": ["The gradients are for atoms at rest. Vzz is the tensor's principal value of largest size. A coupling is the size of eQVzz/h, for the isotope's tabulated quadrupole moment Q (Stone, IAEA, INDC(NDS)-0833, 2021). A site's number counts its element's sites in the structure's order.", "Our tests had no ²H, and no ¹⁴N in a molecule. Where water or a CH₃, NH₃ or NH₄ group turns, a measured coupling is an average, and can be far smaller.", "The remaining notes are on the crystal's structure and ground state.", "In a crystal of molecules, the gap in r²SCAN+rVV10 was typically 35 to 45% narrower than by G₀W₀ in our tests."], "caution": "Some of these results are doubtful; see the notes after them.", "values": {"sites": {"C1": {"Vzz_1e21_V_per_m2": 1.31, "asymmetry": 0.86}, "C2": {"Vzz_1e21_V_per_m2": 2.94, "asymmetry": 0.06}, "C3": {"Vzz_1e21_V_per_m2": 3.7, "asymmetry": 0.4}, "C4": {"Vzz_1e21_V_per_m2": 2.03, "asymmetry": 0.56}, "C5": {"Vzz_1e21_V_per_m2": 2.05, "asymmetry": 0.27}, "C6": {"Vzz_1e21_V_per_m2": 2.75, "asymmetry": 0.17}, "C7": {"Vzz_1e21_V_per_m2": 3.74, "asymmetry": 0.67}, "C8": {"Vzz_1e21_V_per_m2": -3.7, "asymmetry": 0.14}, "C9": {"Vzz_1e21_V_per_m2": 2.09, "asymmetry": 0.26}, "H1": {"Vzz_1e21_V_per_m2": 2.79, "asymmetry": 0.07, "isotope": "2H", "quadrupole_coupling_size_MHz": 0.193, "highest_NQR_line_MHz": 0.148}, "H2": {"Vzz_1e21_V_per_m2": 3.63, "asymmetry": 0.12, "isotope": "2H", "quadrupole_coupling_size_MHz": 0.251, "highest_NQR_line_MHz": 0.196}, "H3": {"Vzz_1e21_V_per_m2": 2.71, "asymmetry": 0.03, "isotope": "2H", "quadrupole_coupling_size_MHz": 0.187, "highest_NQR_line_MHz": 0.142}, "H4": {"Vzz_1e21_V_per_m2": 2.55, "asymmetry": 0.05, "isotope": "2H", "quadrupole_coupling_size_MHz": 0.177, "highest_NQR_line_MHz": 0.135}, "H5": {"Vzz_1e21_V_per_m2": 2.68, "asymmetry": 0.02, "isotope": "2H", "quadrupole_coupling_size_MHz": 0.185, "highest_NQR_line_MHz": 0.14}, "H6": {"Vzz_1e21_V_per_m2": 2.68, "asymmetry": 0.02, "isotope": "2H", "quadrupole_coupling_size_MHz": 0.185, "highest_NQR_line_MHz": 0.14}, "H7": {"Vzz_1e21_V_per_m2": 3.57, "asymmetry": 0.13, "isotope": "2H", "quadrupole_coupling_size_MHz": 0.247, "highest_NQR_line_MHz": 0.193}, "H8": {"Vzz_1e21_V_per_m2": 3.77, "asymmetry": 0.12, "isotope": "2H", "quadrupole_coupling_size_MHz": 0.261, "highest_NQR_line_MHz": 0.203}, "H9": {"Vzz_1e21_V_per_m2": 3.26, "asymmetry": 0.15, "isotope": "2H", "quadrupole_coupling_size_MHz": 0.225, "highest_NQR_line_MHz": 0.177}, "H10": {"Vzz_1e21_V_per_m2": 2.87, "asymmetry": 0.08, "isotope": "2H", "quadrupole_coupling_size_MHz": 0.199, "highest_NQR_line_MHz": 0.153}, "H11": {"Vzz_1e21_V_per_m2": 2.89, "asymmetry": 0.03, "isotope": "2H", "quadrupole_coupling_size_MHz": 0.2, "highest_NQR_line_MHz": 0.151}, "H12": {"Vzz_1e21_V_per_m2": 2.67, "asymmetry": 0.03, "isotope": "2H", "quadrupole_coupling_size_MHz": 0.185, "highest_NQR_line_MHz": 0.14}, "H13": {"Vzz_1e21_V_per_m2": 2.89, "asymmetry": 0.07, "isotope": "2H", "quadrupole_coupling_size_MHz": 0.2, "highest_NQR_line_MHz": 0.153}, "H14": {"Vzz_1e21_V_per_m2": 2.86, "asymmetry": 0.09, "isotope": "2H", "quadrupole_coupling_size_MHz": 0.198, "highest_NQR_line_MHz": 0.153}, "H15": {"Vzz_1e21_V_per_m2": 1.78, "asymmetry": 0.17, "isotope": "2H", "quadrupole_coupling_size_MHz": 0.123, "highest_NQR_line_MHz": 0.098}, "H16": {"Vzz_1e21_V_per_m2": 3.53, "asymmetry": 0.15, "isotope": "2H", "quadrupole_coupling_size_MHz": 0.244, "highest_NQR_line_MHz": 0.192}, "O1": {"Vzz_1e21_V_per_m2": -13.7, "asymmetry": 0.78, "isotope": "17O", "quadrupole_coupling_size_MHz": 8.46, "highest_NQR_line_MHz": 2.32}, "O2": {"Vzz_1e21_V_per_m2": -14.1, "asymmetry": 0.7, "isotope": "17O", "quadrupole_coupling_size_MHz": 8.76, "highest_NQR_line_MHz": 2.43}, "O3": {"Vzz_1e21_V_per_m2": 12.1, "asymmetry": 0.07, "isotope": "17O", "quadrupole_coupling_size_MHz": 7.51, "highest_NQR_line_MHz": 2.25}, "O4": {"Vzz_1e21_V_per_m2": -14.5, "asymmetry": 0.13, "isotope": "17O", "quadrupole_coupling_size_MHz": 8.96, "highest_NQR_line_MHz": 2.68}, "O5": {"Vzz_1e21_V_per_m2": 14.9, "asymmetry": 0.87, "isotope": "17O", "quadrupole_coupling_size_MHz": 9.22, "highest_NQR_line_MHz": 2.49}, "N": {"Vzz_1e21_V_per_m2": 1.79, "asymmetry": 0.1, "isotope": "14N", "quadrupole_coupling_size_MHz": 0.886, "highest_NQR_line_MHz": 0.687}, "Cl": {"Vzz_1e21_V_per_m2": -3.29, "asymmetry": 0.55, "Vzz_axis": "at 69° to the line to its nearest atom, an H", "isotope": "35Cl", "quadrupole_coupling_size_MHz": 6.51, "highest_NQR_line_MHz": 3.41}}}, "structure": {"cell": {"a": 5.259, "b": 10.826, "c": 11.111, "alpha": 113.93, "beta": 94.22, "gamma": 99.14}, "sites": [["C", "2i", 0.0083, 0.1915, 0.1918], ["C", "2i", 0.1149, 0.3278, 0.0573], ["C", "2i", 0.1454, 0.2634, 0.3362], ["C", "2i", 0.159, 0.2233, 0.0943], ["C", "2i", 0.251, 0.3569, 0.9663], ["C", "2i", 0.3468, 0.1491, 0.0379], ["C", "2i", 0.3957, 0.2195, 0.3624], ["C", "2i", 0.4349, 0.2801, 0.9099], ["C", "2i", 0.4843, 0.1766, 0.9466], ["H", "2i", 0.0315, 0.6137, 0.9007], ["H", "2i", 0.0342, 0.2642, 0.6644], ["H", "2i", 0.0331, 0.9191, 0.8343], ["H", "2i", 0.0114, 0.2401, 0.3984], ["H", "2i", 0.0459, 0.4498, 0.3553], ["H", "2i", 0.1788, 0.777, 0.8098], ["H", "2i", 0.138, 0.0514, 0.6438], ["H", "2i", 0.1975, 0.7999, 0.2876], ["H", "2i", 0.1766, 0.926, 0.5131], ["H", "2i", 0.213, 0.4374, 0.9375], ["H", "2i", 0.2535, 0.4638, 0.4844], ["H", "2i", 0.3619, 0.448, 0.3435], ["H", "2i", 0.383, 0.0673, 0.0652], ["H", "2i", 0.3709, 0.8815, 0.098], ["H", "2i", 0.4666, 0.9418, 0.6572], ["H", "2i", 0.4973, 0.3641, 0.7884], ["O", "2i", 0.0661, 0.8245, 0.3456], ["O", "2i", 0.226, 0.9738, 0.6104], ["O", "2i", 0.3649, 0.0853, 0.3171], ["O", "2i", 0.402, 0.6971, 0.5781], ["O", "2i", 0.4287, 0.698, 0.1817], ["N", "2i", 0.2046, 0.4156, 0.3823], ["Cl", "2i", 0.2666, 0.4582, 0.691]], "relaxed_in": "r²SCAN+rVV10", "starting_structure": "a measured one from the Crystallography Open Database"}, "ground_state": {"method": "r²SCAN+rVV10", "program": "dft", "energy_above_hull_meV_per_atom": 124, "magnetic_order": "none"}, "notes_on_the_results": {"notes": ["By Löwdin's projections, Cl's p orbital along the axis of Vzz holds 1.94 electrons, and the two across it 1.85 each on average. These counts move charge from anions to cations, so they compare only between sites with like neighbours, and to about 0.03 electron. In our tests an imbalance of under 0.2 electron followed the gradient poorly.", "Where the asymmetry is near 1, Vzz's sign and axis say little."]}, "run_times": {"this_property": ["r²SCAN+rVV10 single point with electric field gradients (64 atoms, 72 k-points): 30 s on 16 vCPUs (AMD EPYC).", "r²SCAN+rVV10 single point (64 atoms, 72 k-points): 32 s on 16 vCPUs (AMD EPYC).", "Together these used 17 vCPU-minutes."]}}